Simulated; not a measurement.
{"formula": "Y4COS2", "space_group": "P2/m", "property": "plasma frequency and Fermi velocity", "method": {"name": "r²SCAN", "program": "The DFT code and BoltzTraP2 26.3.1", "known_error": "In our tests on 28 metals, its plasma frequencies missed the measured ones by 13% in the median and were mostly too high, most of all in the magnets Fe and FeSn, at 1.7 and 2.6 times the measured."}, "notes": ["BoltzTraP2 interpolated the bands from 2869 irreducible k-points. The sums over the Fermi surface are at 300 K, without spin–orbit coupling. The plasma frequency is Drude's, unscreened. All electrons are taken to have one mean free path λ, which isn't calculated. Correlations that make electrons heavier are left out."], "values": {"plasma_frequency_eV": 3.91, "rms_fermi_velocity_1e5_m_per_s": 5.84, "resistivity_times_mean_free_path_1e-16_ohm_m2": 19.9, "lowest_plasma_frequency_eV": 3.69, "highest_plasma_frequency_eV": 4.18, "resistivity_times_mean_free_path_along_best_axis_1e-16_ohm_m2": 17.8, "resistivity_times_mean_free_path_along_worst_axis_1e-16_ohm_m2": 21.4}, "structure": {"cell": {"a": 6.327, "b": 3.677, "c": 6.581, "beta": 108.7}, "sites": [["Y", "2m", 0.2538, 0, 0.785], ["Y", "2n", 0.2334, 0.5, 0.2128], ["C", "1a", 0, 0, 0], ["O", "1e", 0.5, 0.5, 0], ["S", "1f", 0, 0.5, 0.5], ["S", "1g", 0.5, 0, 0.5]], "relaxed_in": "r²SCAN", "starting_structure": "a calculated one from the Alexandria database"}, "ground_state": {"method": "r²SCAN", "program": "dft", "energy_above_hull_meV_per_atom": 70, "magnetic_order": "none"}, "notes_on_the_results": {"notes": ["The plasma frequency is 4.18 eV at 5° from the normal to the bc plane, 3.83 along b and 3.69 at 5° from c, with a root mean square of 3.91. On their own k-mesh, these sums have 0.31 states per eV and atom at the Fermi level.", "The resistivity times λ is 17.8 × 10⁻¹⁶ Ω m² normal to the bc plane, 20.9 along b and 21.4 along c, with a harmonic mean of 19.9."]}, "run_times": {"this_property": ["r²SCAN single point with band energies, 7 runs (8 atoms, 320 k-points): from 5 s (bands at 144 k-points) to 27 s (bands at 2,869 k-points) on 16 vCPUs, summing to 87 s.", "BoltzTraP2, band interpolation and Boltzmann transport, 4 runs (8 atoms, 2 bands): from 3 s (144 irreducible k-points) to 32 s (2,869 irreducible k-points) on 4 vCPUs, summing to 46 s.", "Together these used 26 vCPU-minutes."]}}